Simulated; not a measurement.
{"formula": "Hf4MnBi2", "space_group": "I4/mcm", "property": "magnetic ground state among collinear orders", "method": {"name": "r²SCAN", "program": "dft", "known_error": "On metals of V to Ni other than oxides and halides in our tests, it told rightly whether a magnet has a net moment or is an antiferromagnet in 82 of 96, made strong magnets' net moments 14% too large on average, and gave moments to 13 of 22 that have no magnetic order. Its competing phases and elements may have used any of our builds. Put on one zero, their energies agreed within 0.13 meV per atom in nine of ten, but about one magnetic run in fifty ended in another state."}, "notes": ["The moments are spins alone, and a site's is that within a sphere whose radius is about 0.4 of its atom's shortest bond.", "The values with spin–orbit coupling rest on a further run, with no atom moved and the spins started along c. All the others leave it out.", "Plain r²SCAN's moments in the antiferromagnetic metals that we tested were about right where the measured ones are large, but 1 to 2 μB too high where those are about 2 μB or less. Plain r²SCAN also gives moments, small or large, to many metals that have no magnetic order."], "caution": "Some of these results are doubtful; see the notes after them.", "structure": {"cell": {"a": 11.016, "c": 5.308}, "sites": [["Hf", "16k", 0.0814, 0.1951, 0], ["Mn", "4a", 0, 0, 0.25], ["Bi", "8h", 0.1398, 0.6398, 0]], "relaxed_in": "r²SCAN", "starting_structure": "a calculated one, made by putting other elements into a structure from the Materials Project or the Crystallography Open Database and relaxing it with the learned potential PET-OMat"}, "values": {"magnetic_order": "antiferromagnetic", "kind_of_order_is_decided_in_this_method": true, "net_moment_μB_per_formula_unit": 0.0, "site_moments_μB": {"Hf": [0.17, -0.17], "Mn": [2.11, -2.11]}, "with_spin_orbit": {"sizes_of_spin_moments_μB": {"Hf": 0.16, "Mn": 2.09}}, "without_it_on_the_same_k_points": {"sizes_of_spin_moments_μB": {"Hf": 0.16, "Mn": 2.1}}, "list_of_orders": [{"order": "the ground state's order (spins opposed in none of the Mn–Mn pairs at 2.65 Å and all at 7.79 Å)", "energy_meV_per_magnetic_atom": -8.5}, {"order": "spins opposed in none of the Mn–Mn pairs at 2.65 Å and half at 7.79 Å", "energy_meV_per_magnetic_atom": -4.1}, {"order": "parallel spins", "energy_meV_per_magnetic_atom": 0}, {"order": "spins opposed in half of the Mn–Mn pairs at 2.65 Å and half at 7.79 Å", "energy_meV_per_magnetic_atom": 170}, {"order": "spins opposed in all of the Mn–Mn pairs at 2.65 Å and none at 7.79 Å (1.5 μB on Mn)", "energy_meV_per_magnetic_atom": 235}]}, "ground_state": {"method": "r²SCAN", "program": "dft", "energy_above_hull_meV_per_atom": 0}, "notes_on_the_results": {"notes": ["By their coarse meshes of k-points, the list's energies can be several meV off.", "Spins are parallel out to 5.31 Å, and opposed in all of the Mn–Mn pairs at 7.79 Å and in none at 7.96 Å. The spins form alternating (100) layers, 5.5 Å apart.", "This is the lowest state found from 13 collinear starts. The list's distances and energies, per Mn, are from rougher runs with fewer k-points, on the structure relaxed from parallel spins. With the full k-points, and relaxed only where that promised a gain, this state lies 7.3 meV per Mn below parallel spins. Relaxing this order promised next to no gain, so its structure is the one to which the parallel start relaxed. The list leaves out further states, from +240 up."]}}